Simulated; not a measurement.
{"formula": "Pt7Cu", "space_group": "Fm-3m", "property": "surface energy and work function", "of": {"face": "(1 0 0)", "terminations": ["Pt3Cu, with 4 Pt at 1.95 Å beneath it as cut", "4 Pt, with Pt3Cu at 1.95 Å beneath it as cut"]}, "method": {"name": "r²SCAN on a slab", "program": "dft", "known_error": "In our r²SCAN tests, work functions were 0.2 eV too low on average and up to 0.7 (37 faces of 16 crystals), and five elements' mean surface energies within 21% of measurement; compounds' are untested."}, "notes": ["The surface stress is rough: in our test on one face of a metal, it went from 0.8 to 1.9 N/m with the mesh and the thickness.", "The cut breaks 39.4 Pt–Pt (2.76 Å) and 13.1 Pt–Cu (2.76 Å) bonds per nm², for the two new faces together.", "The slab's two sides differ, so its energy and stress are their means, and any pair of numbers is in the order of the terminations.", "The slab is bare and stoichiometric. A learned potential (PET-OMat) chose its cut and starting positions, from which r²SCAN relaxed it, with its middle held. A reconstruction may have been missed, and no other thickness was tried.", "The values leave out spin–orbit coupling."], "values": {"mean_surface_energy_J_per_m2": 2.13, "work_function_eV": [5.49, 5.73], "mean_tensile_surface_stress_averaged_over_directions_N_per_m": 3.0, "outer_atoms_move_out_from_slab_middle_A": [{"Pt": -0.05, "Cu": -0.1}, {"Pt": -0.07}]}, "structure": {"cell": {"a": 7.806}, "sites": [["Pt", "4a", 0, 0, 0], ["Pt", "24d", 0, 0.25, 0.25], ["Cu", "4b", 0.5, 0.5, 0.5]], "relaxed_in": "r²SCAN", "starting_structure": "a measured one from the Crystallography Open Database", "slab": {"atoms": 24, "thickness_A": 11.7, "surface_cell": {"a": 5.52, "b": 5.52, "gamma": 90.0}}}, "ground_state": {"method": "r²SCAN", "program": "dft", "energy_above_hull_meV_per_atom": 0, "magnetic_order": "none"}, "run_times": {"this_property": ["The learned potential PET-OMat, first guess at the structure, which DFT may not use (8 atoms): 7 s on 4 vCPUs (AMD EPYC).", "The learned potential PET-OMat, screening and relaxations of candidate slabs, 3 runs (at most 112 atoms): from 24 s (1 face) to 56 s (7 faces) on 16 vCPUs, summing to 1.8 min.", "r²SCAN relaxation in a fixed cell, 4 runs (cell with vacuum): from 71 s (24 atoms, 49 k-points, 4 steps) to 8.5 min (32 atoms, 35 k-points, 4 steps) on 16 vCPUs, summing to 17 min.", "r²SCAN single point, 4 runs (cell with vacuum): from 37 s (24 atoms, 100 k-points) to 3.1 min (32 atoms, 70 k-points) on 16 vCPUs (AMD EPYC), summing to 6.8 min.", "r²SCAN single point, 3 runs (8 atoms): from 1.8 min (1,500 k-points) to 3.1 min (1,680 k-points) on 4 vCPUs (Intel Xeon), summing to 6.7 min.", "Together these used 7.2 vCPU-hours.", "These runs were for 4 cuts of its faces together."]}}